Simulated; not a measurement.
{"formula": "LaAu5Ga2Sn", "space_group": "P4/mmm", "property": "Mössbauer parameters", "of": {"nucleus": "197Au"}, "method": {"name": "r²SCAN", "program": "dft", "known_error": "Those of linear gold(I) were 11 to 38% too small, and those of square-planar gold(III) up to 1.9 mm/s off, most of all where the measured one is near zero."}, "notes": ["Spin–orbit coupling is left out, which can move the gradients at and beside Au and Sn. In our tests it moved some heavy elements' by next to nothing, and Bi's in Bi₂Se₃ by over half.", "The line was fitted to shifts from −1.47 to +2.45 mm/s, so one outside that range may be further off."], "caution": "Some of these results are doubtful; see the notes after them.", "values": {"sites": {"Au1": {"isomer_shift_mm_per_s": null, "quadrupole_splitting_mm_per_s": -0.23, "Vzz_1e21_V_per_m2": -2.2, "asymmetry": 0, "Vzz_axis": "along c (towards a neighbouring Ga)"}, "Au2": {"isomer_shift_mm_per_s": null, "quadrupole_splitting_mm_per_s": 1.01, "Vzz_1e21_V_per_m2": 9.15, "asymmetry": 0.52, "Vzz_axis": "at right angles to c"}}}, "structure": {"cell": {"a": 4.543, "c": 8.788}, "sites": [["La", "1a", 0, 0, 0], ["Au", "1d", 0.5, 0.5, 0.5], ["Au", "4i", 0, 0.5, 0.2797], ["Ga", "2h", 0.5, 0.5, 0.1421], ["Sn", "1b", 0, 0, 0.5]], "relaxed_in": "r²SCAN", "starting_structure": "a calculated one from the Alexandria database"}, "ground_state": {"method": "r²SCAN", "program": "dft", "energy_above_hull_meV_per_atom": 38, "magnetic_order": "none"}, "notes_on_the_results": {"notes": ["The parameters are for atoms at rest. Velocities are for the γ ray of 77.3 keV. The splitting has the sign of eQVzz, for the ground level's tabulated quadrupole moment Q of +547 mb (Stone, IAEA, INDC(NDS)-0833, 2021). A site's number counts its element's sites in the structure's order.", "At Au1 the isomer shift comes out as +0.08 mm/s.", "At Au1, a coarser mesh of k-points changes the quadrupole splitting by 0.03 mm/s.", "At Au2 the isomer shift comes out as +2.92 mm/s.", "By Löwdin's projections in the DFT code, Au1's d orbitals hold 9.73 electrons, and dxy + dx²−y² − (dxz + dyz)/2 − dz² is +0.01, with z along the axis of Vzz; Au2's d orbitals hold 9.65 electrons, and dxy + dx²−y² − (dxz + dyz)/2 − dz² is −0.05, with z along the axis of Vzz. These counts move charge from anions to cations, so they compare only between sites with like neighbours, and to about 0.03 electron. A positive imbalance makes Vzz more positive, but uneven p orbitals, which aren't counted, often outweigh it.", "The isomer shift is against a source in Pt, from the density at the nucleus by a straight line that is fitted to the measured shifts of 12 sites. It misses those by nearly a fifth of their range, so the shift isn't given as a value."]}, "run_times": {"this_property": ["r²SCAN single point with electric field gradients (9 atoms, 2,250 k-points): 95 s on 4 vCPUs (Intel Xeon).", "r²SCAN single point with electric field gradients on a coarser k-mesh as a check (9 atoms, 980 k-points): 42 s on 4 vCPUs (Intel Xeon).", "r²SCAN single point (9 atoms, 486 k-points): 21 s on 4 vCPUs (AMD EPYC).", "Together these used 11 vCPU-minutes."]}}